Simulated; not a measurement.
{"formula": "Ba4La3F17", "space_group": "P1", "property": "band gap", "method": {"name": "HSE06, without phonons or spin–orbit coupling, but for the values that name the coupling", "program": "dft"}, "notes": ["Coordinates of k are in the reciprocal axes of the conventional cell."], "values": {"band_gap_eV": 8.28, "gap_type": "direct", "valence_top_at": "Γ", "conduction_bottom_at": "Γ", "least_direct_gap_eV": 8.28, "band_gap_with_spin_orbit_eV": 8.22}, "structure": {"cell": {"a": 9.575, "b": 9.58, "c": 9.618, "alpha": 73.19, "beta": 72.69, "gamma": 72.92}, "sites": [["Ba", "1a", 0, 0, 0], ["Ba", "1a", 0.0385, 0.6337, 0.7905], ["Ba", "1a", 0.4296, 0.8388, 0.6953], ["Ba", "1a", 0.4717, 0.473, 0.4725], ["Ba", "1a", 0.6248, 0.7884, 0.0478], ["Ba", "1a", 0.6755, 0.4254, 0.8497], ["Ba", "1a", 0.7802, 0.0441, 0.6344], ["Ba", "1a", 0.8422, 0.6804, 0.425], ["La", "1a", 0.1157, 0.2763, 0.5822], ["La", "1a", 0.1969, 0.8938, 0.3498], ["La", "1a", 0.2624, 0.5638, 0.1227], ["La", "1a", 0.3387, 0.2129, 0.9074], ["La", "1a", 0.5791, 0.1249, 0.2713], ["La", "1a", 0.9097, 0.3534, 0.1942], ["F", "1a", 0.0092, 0.5758, 0.116], ["F", "1a", 0.0648, 0.2899, 0.9604], ["F", "1a", 0.0849, 0.7787, 0.2252], ["F", "1a", 0.1178, 0.0472, 0.5296], ["F", "1a", 0.1815, 0.4914, 0.3946], ["F", "1a", 0.1888, 0.762, 0.9057], ["F", "1a", 0.2053, 0.3045, 0.1642], ["F", "1a", 0.2261, 0.0891, 0.7778], ["F", "1a", 0.2441, 0.3903, 0.6911], ["F", "1a", 0.2735, 0.992, 0.0828], ["F", "1a", 0.2805, 0.7198, 0.5664], ["F", "1a", 0.3502, 0.4618, 0.9009], ["F", "1a", 0.3792, 0.6889, 0.2481], ["F", "1a", 0.3842, 0.199, 0.4781], ["F", "1a", 0.4348, 0.9413, 0.3254], ["F", "1a", 0.4749, 0.6575, 0.9536], ["F", "1a", 0.4844, 0.3915, 0.19], ["F", "1a", 0.518, -0.0018, 0.8255], ["F", "1a", 0.541, 0.149, 0.03], ["F", "1a", 0.5613, 0.2816, 0.7122], ["F", "1a", 0.5984, 0.5975, 0.5995], ["F", "1a", 0.6526, 0.9442, 0.4826], ["F", "1a", 0.6977, 0.2483, 0.3842], ["F", "1a", 0.7101, 0.566, 0.2821], ["F", "1a", 0.7242, 0.748, 0.7438], ["F", "1a", 0.7579, 0.9072, 0.1907], ["F", "1a", 0.7814, 0.2275, 0.0888], ["F", "1a", 0.8076, 0.5287, 0.9924], ["F", "1a", 0.8703, 0.8792, 0.8751], ["F", "1a", 0.8996, 0.1917, 0.7596], ["F", "1a", 0.9351, 0.4864, 0.6631], ["F", "1a", 0.9318, 0.3595, 0.4335], ["F", "1a", 0.9867, 0.0822, 0.2741], ["F", "1a", 0.9857, 0.8138, 0.5294]], "relaxed_in": "r²SCAN", "starting_structure": "a guess, made by putting other elements into another crystal's structure, and relaxing or resizing it with learned potentials"}, "ground_state": {"method": "r²SCAN", "program": "dft", "energy_above_hull_meV_per_atom": 0, "band_gap_eV": 6.6, "magnetic_order": "none"}, "notes_on_the_results": {"notes": ["The valence bands are as high at the zone-boundary point k = (0.5, 0, 0), to within 0.01 eV.", "The gap with spin–orbit coupling is HSE06's, less the 0.06 eV that the coupling takes from the gap in r²SCAN on this structure."], "on_the_method": {"known_error": "In our tests on 19 halides to which it gave over 6 eV, HSE06 was 2 eV narrower than the measured gap on average."}}, "run_times": {"this_property": ["HSE06 single point with band energies (48 atoms, 8 k-points, bands at 5 k-points): 2.9 min on 32 vCPUs (Intel Xeon).", "r²SCAN+SOC single point with band energies (48 atoms, 12 k-points, with a search for the band edges over many further k-points): 9.1 min on 16 vCPUs (Intel Xeon).", "Together these used 4.0 vCPU-hours.", "Of these, the runs added for a study of the band edges with spin–orbit coupling (methods run: r²SCAN+SOC) used 2.4 vCPU-hours.", "A calculation may also rest on runs that weren't added for it."]}}